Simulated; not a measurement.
{"formula": "TlCdAsBr6", "space_group": "P312", "property": "orbital make-up of the electronic states", "method": {"name": "r²SCAN+rVV10, with Löwdin's projections of the states", "program": "our DFT code", "known_error": "In our tests on 61 crystals, our DFT code and VASP agreed within 0.05 eV on a centre and 1 point on a share nine times in ten, but another choice of orbitals often changes a share by 10 to 60% of itself, and typically moves a centre by 0.1 eV, or by 0.3 for an early metal's d and 0.7 for a metal's p."}, "notes": ["Our DFT code projects the states on free atoms' orbitals, made orthogonal by Löwdin's method, and our own script averages over energy, so counts and shares are approximate.", "A shell's centre is the mean energy of the middle 80% of its filled states, over all its element's atoms, and its marks are the means around their 10% and 90% points. Its count includes its share of the bonds, so a formally empty shell has one too.", "In our tests against measurement (in arXiv:1505.05245 and arXiv:2007.11150), r²SCAN put the d states of Zn and Cd 1.6 to 3.2 eV too high.", "Energies are from the valence-band top, and states are counted down to −17 eV. A shell may have gaps between its marks, so its centre is a mean and needn't be a level. Weight in a distant band can pull a mark far out, and the centre too.", "The shares of the highest filled and the lowest empty state are means over any states that are degenerate with them. Those within 0.3 eV can differ, since a flatter band nearby can outweigh that state.", "The rest of the states lies in shells that aren't named, such as most elements' outer s, or in no orbital, as between the atoms. Most metals' empty p shells aren't projected on, so their neighbours' counts and shares take in part of that weight.", "These states are calculated without spin–orbit coupling, which would split Br 4p and Tl 6p.", "The remaining notes are on the crystal's structure and ground state.", "Without spin–orbit coupling, the gap in r²SCAN+rVV10 of a halide of Tl or Pb is typically about 10% too narrow.", "With spin–orbit coupling a gap in r²SCAN+rVV10 is usually too narrow, so it needn't be nearer the real one than the gap without."], "structure": {"cell": {"a": 6.989, "c": 7.033}, "sites": [["Tl", "1a", 0, 0, 0], ["Cd", "1d", "1/3", "2/3", 0.5], ["As", "1f", "2/3", "1/3", 0.5], ["Br", "6l", 0.3754, 0.0117, 0.7234]], "relaxed_in": "r²SCAN+rVV10", "starting_structure": "a calculated one from the Alexandria database"}, "values": {"filled_shells": {"Tl 6s": {"electrons_per_atom": 2.0, "centre_eV": -3.52, "lower_mark_eV": -5.0, "upper_mark_eV": -0.4}, "Tl 6p": {"electrons_per_atom": 0.8, "centre_eV": null, "lower_mark_eV": null, "upper_mark_eV": -1.3}, "Cd 4d": {"electrons_per_atom": 10.0, "centre_eV": -7.65, "lower_mark_eV": -7.8, "upper_mark_eV": -7.5}, "As 4s": {"electrons_per_atom": 2.0, "centre_eV": -9.69, "lower_mark_eV": -14.3, "upper_mark_eV": -0.9}, "As 4p": {"electrons_per_atom": 2.4, "centre_eV": null, "lower_mark_eV": null, "upper_mark_eV": -3.1}, "Br 4p": {"electrons_per_atom": 5.4, "centre_eV": -2.01, "lower_mark_eV": -4.2, "upper_mark_eV": -0.8}}, "shares_within_0.3_eV_of_the_valence_band_top_percent": {"Br 4p": 71, "Tl 6s": 18, "As 4s": 7, "As 4p": 1, "Cd 4d": 1, "the rest": 1}, "shares_within_0.3_eV_of_the_conduction_band_bottom_percent": {"As 4p": 49, "Br 4p": 26, "Tl 6p": 15, "the rest": 10}, "shares_of_the_highest_filled_state_percent": {"Br 4p": 69, "Tl 6s": 16, "As 4s": 12, "the rest": 3}, "shares_of_the_lowest_empty_state_percent": {"As 4p": 49, "Br 4p": 24, "Tl 6p": 16, "the rest": 11}}, "ground_state": {"method": "r²SCAN+rVV10", "program": "our DFT code", "energy_above_hull_meV_per_atom": 61, "magnetic_order": "none"}, "notes_on_the_results": {"notes": ["Part of Tl 6p lies far down, among the s bands, which pull its lower mark down to −14.6 eV, and can pull its centre too, which comes out at −4.91 eV, so neither is given as a value.", "Part of As 4p lies far down, among the s bands, which pull its lower mark down to −12.2 eV, and can pull its centre too, which comes out at −4.63 eV, so neither is given as a value."]}, "run_times": {"this_property": ["Our DFT code, r²SCAN+rVV10 single point with density of states (9 atoms, 4×4×4 k-mesh, 648-point k-mesh for the density of states): 11 s on 16 vCPUs (AMD EPYC)."]}}